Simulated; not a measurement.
{"formula": "SmScO3", "space_group": "Pnma", "property": "the gap and the moments in HISS, a hybrid with two range separations", "method": {"name": "a middle-range hybrid, starting from the crystal as relaxed in r²SCAN", "program": "dft", "run_in": "HISS", "in_general": "HISS has exact exchange only at middle range (Lucero et al., 2012). Spin–orbit coupling and zero-point motion are left out. Allowing for those, in our tests it usually beat HSE06 in main-group semiconductors above 1.5 eV (tetrahedral ones mostly within 0.3), copper and silver halides, and wide-gap ionic crystals, though there it stays too narrow. Narrower gaps were too wide, and transition-metal oxides' by up to 3 eV. The DFT code gives the levels and the moments, and our own scripts find the band edges among them.", "caveats": ["The 4f electrons of Sm are held in the core, so these bands lack their levels, some of which may really lie inside a gap.", "The authors of HISS fitted its three parameters partly to the band gaps of a small set of solids, and this crystal may have been among them.", "Our PAW files hold the 4f electrons of Sm in the core, as those of a trivalent ion, so its 4f moments and levels are left out unless a method treats that shell by name."]}, "notes": ["The DFT code calculated the crystal as relaxed in r²SCAN, with no atom moved, in HISS, which has exact exchange only at middle range, on PBE: at most 36%, where two electrons are 0.8 Å apart, and none where they meet or are far apart.", "The 4f electrons of Sm are held in the core, so these bands lack their levels, some of which may really lie inside a gap."], "values": {"band_gap_by_HISS_in_eV": 7.16, "excess_of_the_least_direct_gap_over_the_band_gap_by_HISS_in_eV": 0}, "structure": {"cell": {"a": 5.774, "b": 7.966, "c": 5.513}, "sites": [["Sm", "4c", 0.0603, 0.25, 0.4825], ["Sc", "4a", 0, 0, 0], ["O", "4c", 0.4542, 0.25, 0.6167], ["O", "8d", 0.1971, 0.5612, 0.6952]], "relaxed_in": "r²SCAN", "starting_structure": "a measured one from the Crystallography Open Database"}, "notes_on_the_results": {"notes": ["Band gap (HISS): 7.16 eV, direct, at Γ. r²SCAN's own gap is 4.99 eV, and direct."]}, "run_times": {"this_calculation": ["HISS single point with band energies (20 atoms, 24 k-points, bands at 4 k-points): 76 s on 16 vCPUs (AMD EPYC)."]}}